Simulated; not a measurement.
{"formula": "Ba2BiSbO6", "space_group": "R-3", "property": "point defect", "of": {"defect": "F on O's site"}, "method": {"name": "HSE06 supercell at one k-point, with the atoms held where r²SCAN left them after a search in PBEsol, and corrected for its size", "program": "VASP 6.6.1, with our DFT code for the band gap and the permittivities, and pydefect 0.10.1 for the correction"}, "notes": ["Charges from +1 to −1 were calculated, in a supercell of 60 atoms whose images lie 10.4 Å apart. There, at one mean-value k-point, away from Γ, VASP relaxed twelve defect structures with PBEsol, and then, with r²SCAN, the best at each charge that the defect held. A relaxation stops, often at its first step in the second functional, once it is predicted to gain under 4 meV more in the first or 8 meV in the second, and that gain is counted. One that runs out of steps may have up to 50 meV left. The size correction (after Kumagai and Oba) uses a static permittivity of 29 to 35 by axis.", "Only the nearest neighbours are listed, so longer bonds may be left out.", "In such a compound of Bi, HSE06's gap may be too wide as well as too narrow, and the levels' depths err with it.", "The remaining notes are on the crystal's structure and ground state.", "With spin–orbit coupling a gap in r²SCAN is usually too narrow, so it needn't be nearer the real one than the gap without."], "values": {"host_band_gap_eV": 2.87, "stable_charges": [1, -1], "transition_levels": [{"charges": "+1/-1", "above_valence_band_eV": 2.38, "below_conduction_band_eV": 0.49}]}, "structure": {"cell": {"a": 6.08, "c": 14.73}, "sites": [["Ba", "6c", 0, 0, 0.251], ["Bi", "3a", 0, 0, 0], ["Sb", "3b", 0, 0, 0.5], ["O", "18f", 0.027, 0.4679, 0.2448]], "relaxed_in": "r²SCAN", "starting_structure": "a measured one from the Crystallography Open Database"}, "ground_state": {"method": "r²SCAN", "program": "our DFT code", "energy_above_hull_meV_per_atom": 0, "magnetic_order": "none"}, "notes_on_the_results": {"notes": ["VASP then ran HSE06 on three of the defect's structures and on the perfect cell, with the atoms held. Those are the states that were stable in r²SCAN or might become so, and the hybrid hasn't tested any other charge. The valence-band top is the perfect cell's highest level, moved by r²SCAN's step from its k-point to the true top, and the gap of 2.9 eV is HSE06's by our DFT code. These values leave out spin–orbit coupling, which narrows the ground state's gap by 0.27 eV.", "As the Fermi level rises through the gap, the defect's charge goes from +1 to −1. (+1/−1) lies 2.38 eV above the valence-band top and 0.49 eV below the conduction-band bottom. It takes more than one electron at once (negative U), and there the charge 0 lies 0.46 eV higher.", "Counting from the valence-band top, the study from r²SCAN's energies, in the same gap, has (+1/−1) at 2.43 eV.", "At a charge of +1, it has 1 Sb at 2.11 Å, 1 Bi at 2.52 Å and 2 Ba at 2.73 to 3.05 Å, where O had 1 Sb at 2.00 Å, 1 Bi at 2.32 Å and 2 Ba at 2.77 to 3.07 Å. At a charge of −1, it has 1 Bi at 2.31 Å, 2 Ba at 2.53 to 2.58 Å, 1 Sb at 2.66 Å and 1 O at 2.73 Å, where O had 1 Sb at 2.00 Å, 1 Bi at 2.32 Å and 1 Ba at 2.77 Å, and lies 1.1 Å off the site.", "The remaining notes are on the crystal's structure and ground state.", "Without spin–orbit coupling, a wide gap in r²SCAN of an oxide of Bi is typically within about 10% of the measured edge of absorption."], "on_the_method": {"known_error": "Twenty donors' levels were 0.13 eV from measured ones on average, but the eight deeper than 0.1 eV were 0.3 off and the worst 1.2."}}, "run_times": {"this_property": ["Our DFT code, r²SCAN single point (10 atoms, 4×4×4 k-mesh): 6 s on 4 vCPUs (AMD EPYC).", "Our DFT code, HSE06 single point with band energies (10 atoms, 4×4×4 k-mesh, bands at 2 k-points): 34 s on 16 vCPUs (AMD EPYC).", "Our DFT code, r²SCAN single point with band energies (10 atoms, 5×5×5 k-mesh, bands at 4 k-points): 9 s on 4 vCPUs (AMD EPYC).", "Our DFT code, r²SCAN DFPT Γ-point phonons, permittivity and Born charges with their ground state (10 atoms, 4×4×4 k-mesh, further k-points of its own for the field's response): 26 s on 16 vCPUs (AMD EPYC).", "pydefect, finite-size charge corrections, 14 runs: 2 to 3 s each on 4 vCPUs (AMD EPYC), summing to 30 s.", "Its runs, timed or not, include those on the perfect crystal, and the semilocal search for the defect's structures."]}}